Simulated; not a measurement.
{"what": "the Si 2p and O 1s XPS lines at a defect", "defect": "a vacancy of O", "place": "0.3 Å into the amorphous SiO₂ from interface 2, 4H-SiC(1-100) under SiO₂", "stack": "SiO₂ on 4H-SiC(1-100)", "series": ["XPS lines: the O vacancy in a stack of SiO₂ on 4H-SiC(1-100), by its depth at interface 2, 4H-SiC(1-100) under SiO₂"], "model": "The clean cell has 265 atoms and is 12.3 × 10.1 Å in the plane. It repeats 13 Å of 4H-SiC and 12 Å of amorphous SiO₂, with no vacuum. In the plane the 4H-SiC has r²SCAN's lattice constant (a = 3.078 Å). The film is one small, fully bonded network of about 2.2 g/cm³, which stands in for the glass. Interface 1 has seven Si–O, four C–Si and three C–O bonds to the film. Interface 2 has seven Si–O, five C–Si and two C–O bonds to the film. The cell is one of 48 networks that were annealed by switching bonds under a model of springs, with four H atoms on chosen sorts of site. The learned potential PET-MAD relaxed the lowest, and r²SCAN chose among eight for a low energy, a clean gap, a small field in the channel and a usual density. The cell was aged until 47 anneals and pushes with PET-MAD proposed nothing that r²SCAN put 0.01 eV lower. r²SCAN then relaxed its atoms and its period. A real interface has many local structures, and this is only one.", "method": "XPS binding energies by ΔSCF in VASP 6.6.1, with plane waves to 420 eV and PAW potentials, in the screened hybrid HSE06, the meta-GGA r²SCAN and the GGA PBEsol, each self-consistent. A binding energy is the total energy with one core electron taken from one atom, less the ground state's, with the atoms held. The valence electrons relax about the hole. The hole is spherical and has no spin, and the other core electrons are frozen, so there are no multiplets, spin–orbit splittings, satellites or widths. The structures were relaxed beforehand in our DFT code's HSE06. The runs have the one k-point (¼, ¼, ¼). The electron leaves the cell, and the hole's periodic images are removed by this study's own solution of Komsa and Pasquarello's model, with the layers' calculated optical permittivities. That leaves a lone hole at its nearest interface, with the thick layer on each side going on for ever, and with any layer of under 8.5 Å between them as it is. No layer has free carriers. The defect has the lowest form that a search found near its site, from starts that were built by rule or proposed by learned potentials. It's named as it was built, and its bonds show what it became. Only a few of the added and near atoms have a hole. Most near ones were picked for a bond to an added atom or for the largest change of their potential in our DFT code, so they aren't typical. Each charge has the spin that a search for lower electronic states found in our DFT code, and keeps it with the hole. Of the charges that stayed at the defect, those given are up to three that HSE06 has lowest as the Fermi level crosses the gap of 4H-SiC, with the one at its top, and the neutral one of a bare O vacancy. None under −4 was tried, and those over +4 only for some impurities and added protons. The defect's own images are removed by that model too, with static permittivities, and its cell is lined up with the clean stack at the far atoms. The PAW files are C, H, O and Si_GW. VASP's warning from BRMIX comes once, as a charged cell's run starts from neutral atoms' densities, and is harmless there. Where mixing didn't settle, a run went on by direct minimisation, and any error from FEXCP is that first try's.", "known_errors": "Against measurements, this study's HSE06 values (r²SCAN's at metals) were off on average by 0.32 eV (28.4%) in 55 shifts of atoms at interfaces or defects (with the right sign in 50 of the 51 of 0.3 eV or more), 0.33 eV (12.1%) in 16 shifts between layers (with the right sign in 16 of the 16 of 0.3 eV or more) and 0.42 eV (42% of a typical shift of 1 eV) in 38 lines counted from another element's or from a metal's Fermi level. Our marks are 25% with nine right signs in ten for each of the first two groups, and 0.5 eV for the third. By those, the first misses. Without GeO₂'s values, whose miss led us to change Ge's PAW file, the first group was 0.29 eV (26.6%) off, and the first misses. 49 more measured values have no calculated one. A measured peak's assignment to a bonding is itself often inferred, and some were measured on another shell, as Ga's and Ge's 3d. Of the shifts in the first two groups, Si's 36 were 0.20 eV (10.8%) off; O's 12 were 0.50 eV (32.1%) off. As a test of the frozen core, HSE06's shifts between gas molecules were set against all-electron ΔSCF in PySCF: Si 2p was, on average over 5 shifts, 0.26 eV (12%) too large; O 1s was, on average over 15 shifts, 0.02 eV (1%) off. In r²SCAN, a cell of twice the area moved six shifts in three clean stacks by up to 0.04 eV (4% of a shift of 1 eV), and a 4 × 4 mesh of k-points by up to 0.01. A shift between two layers includes this model's interface dipole. Its error can only be judged from the band offsets, which have the functional's own error too. Over this study's defects the size checks average 0.02, 0.03 and 0.07 eV at charges 0, ±1 and ±2 (about 9, 3 and 6% of the initial-state changes), though far-reaching forms have none. At ±3 and ±4, where few have one, the correction for the defect's images averages 0.4 eV (25%). No higher charge has one, so those are the least sure. ", "notes": ["No value is given where it wasn't run, as r²SCAN's hole had drawn electrons into an empty level. That is so in HSE06 for Si14 in charge +2.", "No value is given where the hole pulls an empty level under the filled ones, and draws electrons into it, which sudden photoemission need not do. That is so in r²SCAN and PBEsol for Si14 in charge +2.", "No value is given where the far atoms' levels don't move as a lone hole would move them, so that its images can't be removed. That is so in PBEsol for O234 in charge +2."], "conventions": "A shift is positive where the binding energy is higher, and counts from a layer's mean line in the clean stack: Si 2p from that of the 4H-SiC and O 1s from that of the amorphous SiO₂. A mean line is that of the layer's regular inner atoms, with their mean initial state and the mean screening of up to three of them. A shift's initial-state part is that of the core's Kohn–Sham level in the ground state, and its final-state part is the rest, which comes from how the hole is screened. Each binding energy is calculated as a difference from the same line in a gas, and put on an absolute scale by the measured Si 2p at 107.3 eV in SiH₄ (as given in Ozaki, arXiv:1607.05544, 2016) and O 1s at 539.9 eV in H₂O (as given in Huang, J. Chem. Theory Comput., 20, 7990, 2024). A shift uses no measured value. The valence edge of 4H-SiC is its bulk's, at the layer's middle in the clean stack, in each functional's own bands, and a crystal's includes spin–orbit coupling. Its distance from this cell's last filled level is our DFT code's, with r²SCAN's for PBEsol. A measurement from the Fermi level is higher by that level's height over the edge. An IAO charge is an atom's charge in our DFT code's intrinsic atomic orbitals, in HSE06, without the hole. Atoms keep their numbers in the clean stack. A depth counts from the plane that divides two layers, which an interface's own atoms can lie on either side of. Both interfaces are 4H-SiC(1-100) under SiO₂. Added atoms follow the last. A change is an atom's binding energy with the defect, less its own in the clean stack. Places in Å count from the defect's centre, with z across the layers. A size check is what a cell of twice the area, relaxed again, would add to a line's initial-state part, going by the potential at that atom in our DFT code's HSE06. The values don't include it.", "mean_lines_of_the_clean_stack": [{"line": "Si 2p", "layer": "4H-SiC", "inner_atoms": 40, "of_which_a_hole_counts_in_the_mean": 1, "shift_eV": "the zero", "Si 2p binding energy from the valence edge of 4H-SiC, eV": {"HSE06": 99.23, "r²SCAN": 99.6, "PBEsol": 99.8}, "standard_deviation_of_their_initial_state_shifts_in_PBEsol_eV": 0.05, "slope_of_the_layer's_initial_state_shifts_along_z_in_PBEsol_eV_per_nm": 0.02, "part of the line that is screening by the other layers, in the continuum model, eV": 0.04}, {"line": "Si 2p", "layer": "amorphous SiO₂", "inner_atoms": 17, "of_which_a_hole_counts_in_the_mean": 3, "shift_eV": {"HSE06": 2.61, "r²SCAN": 2.68, "PBEsol": 2.49}, "Si 2p binding energy from the valence edge of 4H-SiC, eV": {"HSE06": 101.84, "r²SCAN": 102.28, "PBEsol": 102.3}, "standard_deviation_of_their_initial_state_shifts_in_PBEsol_eV": 0.27, "slope_of_the_layer's_initial_state_shifts_along_z_in_PBEsol_eV_per_nm": 0.3, "part of the line that is screening by the other layers, in the continuum model, eV": -0.21}, {"line": "O 1s", "layer": "amorphous SiO₂", "inner_atoms": 36, "of_which_a_hole_counts_in_the_mean": 3, "shift_eV": "the zero", "O 1s binding energy from the valence edge of 4H-SiC, eV": {"HSE06": 530.67, "r²SCAN": 531.18, "PBEsol": 531.44}, "standard_deviation_of_their_initial_state_shifts_in_PBEsol_eV": 0.18, "slope_of_the_layer's_initial_state_shifts_along_z_in_PBEsol_eV_per_nm": 0.3, "part of the line that is screening by the other layers, in the continuum model, eV": -0.16}], "the_same_atoms_in_the_clean_stack": [{"atom": "Si196", "place": "0.5 Å into the amorphous SiO₂ from interface 2", "bonds_angstrom": {"O264": 1.614, "O232": 1.632, "O248": 1.643, "C20": 1.863}, "iao_charge": 1.67, "Si 2p shift, eV": {"HSE06": 1.6, "r²SCAN": 1.65, "PBEsol": 1.5}, "parts_of_PBEsol's_shift_eV": {"initial_state": 0.61, "final_state": 0.89}}, {"atom": "Si14", "place": "1.2 Å into the 4H-SiC from interface 2", "bonds_angstrom": {"O232": 1.65, "C28": 1.866, "C16": 1.888, "C31": 1.894}, "iao_charge": 1.28, "Si 2p shift, eV": {"HSE06": 0.62, "r²SCAN": 0.63, "PBEsol": 0.58}, "parts_of_PBEsol's_shift_eV": {"initial_state": 0.26, "final_state": 0.32}}, {"atom": "O234", "place": "1.2 Å into the amorphous SiO₂ from interface 2", "bonds_angstrom": {"C6": 1.47, "Si168": 1.646}, "bond_angles_degrees": [128], "iao_charge": -0.66, "O 1s shift, eV": {"HSE06": -0.32, "r²SCAN": -0.35, "PBEsol": -0.32}, "parts_of_PBEsol's_shift_eV": {"initial_state": 0.6, "final_state": -0.92}}], "with_the_defect": [{"charge": "+2", "net_spin_moment_mu_B": 0, "Fermi levels at which our DFT code's HSE06 has it lowest of the charges that stayed at the defect, in eV over the valence edge of 4H-SiC where that layer comes nearest, in a gap of 3.13 eV": [0.0, 0.22], "place": "0.3 Å into the amorphous SiO₂ from interface 2", "new_bonds_angstrom": {"Si196–O234": 1.91}, "atoms_with_a_hole": [{"atom": "Si196", "which": "2.7 Å from the defect's centre", "place": "0.7 Å into the amorphous SiO₂ from interface 2", "bonds_angstrom": {"O264": 1.593, "O248": 1.598, "C20": 1.873, "O234": 1.914}, "iao_charge": 1.62, "Si 2p shift, eV": {"HSE06": 3.52, "r²SCAN": 3.47, "PBEsol": 3.19}, "parts_of_PBEsol's_shift_eV": {"initial_state": 2.57, "final_state": 0.62}, "change_eV": {"HSE06": 1.93, "r²SCAN": 1.82, "PBEsol": 1.69}, "parts_of_PBEsol's_change_eV": {"initial_state": 1.96, "final_state": -0.27}, "size_check_eV": 0.0}, {"atom": "Si14", "which": "2.0 Å from the defect's centre", "place": "1.5 Å into the 4H-SiC from interface 2", "bonds_angstrom": {"C28": 1.795, "C31": 1.809, "C16": 1.811}, "bond_angles_degrees": [117, 118, 120], "iao_charge": 1.19, "size_check_eV": -0.05}, {"atom": "O234", "which": "4.5 Å from the defect's centre", "place": "1.0 Å into the amorphous SiO₂ from interface 2", "bonds_angstrom": {"C6": 1.519, "Si168": 1.833, "Si196": 1.914}, "bond_angles_degrees": [107, 109, 137], "iao_charge": -0.6, "O 1s shift, eV": {"HSE06": 2.32, "r²SCAN": 2.22}, "change_eV": {"HSE06": 2.64, "r²SCAN": 2.57}, "size_check_eV": 0.07}], "near_atoms_angstrom": {"Si14": [0.09, 0.88, 1.79], "Si196": [0.72, -2.55, -0.39], "O248": [1.88, -1.64, -1.02], "C28": [-1.46, 0.11, 2.27], "C20": [0.23, -2.48, 1.41], "C31": [1.62, 0.12, 2.37], "O264": [-0.67, -2.63, -1.16], "C16": [0.04, 2.65, 1.41], "O229": [-3.05, 0.52, -0.21], "O213": [1.21, 2.72, -1.05], "Si26": [-1.4, -1.8, 2.27], "O224": [3.21, 0.19, 0.05], "O222": [-1.84, 2.66, -0.99], "Si29": [1.66, -1.79, 2.4], "Si13": [-3.02, 0.82, 1.43], "Si193": [3.27, -1.41, -0.18], "Si4": [1.58, 3.22, 0.48], "O234": [1.72, -4.15, -0.69]}, "PBEsol's initial-state changes of the near atoms' lines, with no hole, eV": {"Si14 2p": 1.54, "Si196 2p": 1.96, "O248 1s": 1.58, "C28 1s": 1.56, "C20 1s": 1.52, "C31 1s": 1.55, "O264 1s": 1.34, "C16 1s": 1.28, "O229 1s": 0.85, "O213 1s": 1.07, "Si26 2p": 1.21, "O224 1s": 1.06, "O222 1s": 0.86, "Si29 2p": 1.08, "Si13 2p": 0.87, "Si193 2p": 1.06, "Si4 2p": 1.18}}, {"charge": "0", "net_spin_moment_mu_B": 0, "Fermi levels at which our DFT code's HSE06 has it lowest of the charges that stayed at the defect, in eV over the valence edge of 4H-SiC where that layer comes nearest, in a gap of 3.13 eV": [0.23, 3.13], "place": "0.3 Å into the amorphous SiO₂ from interface 2", "new_bonds_angstrom": {"Si14–Si196": 2.51}, "atoms_with_a_hole": [{"atom": "Si196", "which": "1.5 Å from the defect's centre", "place": "0.4 Å into the amorphous SiO₂ from interface 2", "bonds_angstrom": {"O264": 1.638, "O248": 1.657, "C20": 1.867, "Si14": 2.512}, "iao_charge": 1.24, "Si 2p shift, eV": {"HSE06": 0.87, "r²SCAN": 0.87, "PBEsol": 0.81}, "parts_of_PBEsol's_shift_eV": {"initial_state": 0.54, "final_state": 0.27}, "change_eV": {"HSE06": -0.72, "r²SCAN": -0.77, "PBEsol": -0.69}, "parts_of_PBEsol's_change_eV": {"initial_state": -0.07, "final_state": -0.62}, "size_check_eV": 0.0}, {"atom": "Si14", "which": "1.5 Å from the defect's centre", "place": "1.1 Å into the 4H-SiC from interface 2", "bonds_angstrom": {"C28": 1.887, "C31": 1.914, "C16": 1.952, "Si196": 2.512}, "iao_charge": 0.74, "Si 2p shift, eV": {"HSE06": 0.05, "r²SCAN": 0.01, "PBEsol": 0.05}, "parts_of_PBEsol's_shift_eV": {"initial_state": 0.14, "final_state": -0.09}, "change_eV": {"HSE06": -0.57, "r²SCAN": -0.62, "PBEsol": -0.52}, "parts_of_PBEsol's_change_eV": {"initial_state": -0.12, "final_state": -0.4}, "size_check_eV": -0.01}, {"atom": "O234", "which": "5.0 Å from the defect's centre", "place": "1.2 Å into the amorphous SiO₂ from interface 2", "bonds_angstrom": {"C6": 1.472, "Si168": 1.647}, "bond_angles_degrees": [128], "iao_charge": -0.66, "O 1s shift, eV": {"HSE06": -0.29, "r²SCAN": -0.32, "PBEsol": -0.28}, "parts_of_PBEsol's_shift_eV": {"initial_state": 0.64, "final_state": -0.92}, "change_eV": {"HSE06": 0.03, "r²SCAN": 0.03, "PBEsol": 0.03}, "parts_of_PBEsol's_change_eV": {"initial_state": 0.04, "final_state": -0.01}, "size_check_eV": -0.01}], "near_atoms_angstrom": {"Si196": [0.16, -1.44, -0.05], "Si14": [0.04, 0.62, 1.39], "O248": [1.61, -1.69, -0.81], "O264": [-1.05, -2.16, -0.89], "C28": [-1.53, 0.11, 2.32], "C20": [0.09, -2.39, 1.56], "C31": [1.57, 0.1, 2.4], "C16": [0.0, 2.57, 1.35], "O229": [-3.07, 0.54, -0.2], "O224": [3.14, 0.13, 0.07], "O213": [1.37, 2.73, -1.05], "Si26": [-1.49, -1.78, 2.39], "Si193": [3.08, -1.49, -0.12], "Si29": [1.6, -1.79, 2.46], "O222": [-1.87, 2.7, -1.02], "Si13": [-3.04, 0.82, 1.45], "Si21": [3.12, 0.74, 1.58], "O234": [2.04, -4.54, -0.83]}, "PBEsol's initial-state changes of the near atoms' lines, with no hole, eV": {"Si196 2p": -0.07, "Si14 2p": -0.12, "O248 1s": 0.07, "O264 1s": 0.02, "C28 1s": 0.07, "C20 1s": -0.1, "C31 1s": 0.04, "C16 1s": 0.19, "O229 1s": 0.08, "O224 1s": -0.01, "O213 1s": 0.04, "Si26 2p": -0.08, "Si193 2p": 0.05, "Si29 2p": -0.08, "O222 1s": 0.04, "Si13 2p": 0.02, "Si21 2p": -0.05}}], "agreement_of_the_functionals_on_the_changes": {"margin": 0.1, "all methods": {"on_each_atom's_sign": {"agree": 4, "disagree": 0, "too_close_to_tell": 1}, "on_each_pair's_order": {"agree": 10, "disagree": 0}}, "r²SCAN against HSE06": {"on_each_atom's_sign": {"agree": 4, "disagree": 0, "too_close_to_tell": 1}, "on_each_pair's_order": {"agree": 10, "disagree": 0}, "mean_difference": -0.056, "mean_absolute_difference_as_percent_of_the_mean_size": 4.8, "mean_absolute_difference_in_changes_between_atoms_as_percent_of_their_mean_size": 2.6}, "PBEsol against HSE06": {"on_each_atom's_sign": {"agree": 3, "disagree": 0, "too_close_to_tell": 1}, "on_each_pair's_order": {"agree": 6, "disagree": 0}, "mean_difference": -0.04, "mean_absolute_difference_as_percent_of_the_mean_size": 9.8, "mean_absolute_difference_in_changes_between_atoms_as_percent_of_their_mean_size": 10.5}}, "median minutes for one hole on 32 CPUs, with each functional starting from the last one's orbitals": {"PBEsol": 2.6, "r²SCAN": 3.4, "HSE06": 17.1}, "run_times": ["single points of the ground state in VASP, in PBEsol, then r²SCAN, then HSE06, 3 runs (264 to 265 atoms): 1,537 to 2,223 s each on 32 vCPUs (AMD EPYC).", "single points with a core hole in VASP, in PBEsol, then r²SCAN, then HSE06, 15 runs (264 to 265 atoms): 1,045 to 2,044 s each on 32 vCPUs (AMD EPYC, Intel Xeon).", "single points with a core hole in VASP, in PBEsol, then r²SCAN (264 atoms): 1,815 s on 32 vCPUs (AMD EPYC)."]}